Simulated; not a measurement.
{"material": "amorphous In₅₉Al₃₂Zn₉ oxide", "nominal_atomic_percent": {"Al": 13.03, "In": 24.03, "O": 59.27, "Zn": 3.67}, "how_its_cells_were_made": "The learned potential PET-MAD-S 1.6 cooled 6 melts of about 100 atoms (starting temperature 3300 to 3800 K) at 72 to 83 K/ps, with its pressure corrected to DFT's, to 45% of their starting temperature, and then to 300 K in a few ps. VASP, in r²SCAN+rVV10 without spin, then relaxed each glass's atoms and volume at 0 K. Springs kept the hot anions from pairing. So fast a quench leaves more disorder than a real glass has, and the composition may really crystallise or unmix.", "cell": "Number 2 of 6. One cell's values scatter about the glass's.", "atoms_in_the_cell": {"Al": 13, "In": 23, "O": 58, "Zn": 4}, "structure": {"method": "A learned potential's quench, last relaxed in r²SCAN+rVV10 by our DFT code.", "cubic_cell_side_angstrom": 10.84, "positions_angstrom": {"Al": [[6.16, 7.51, 5.49], [6.82, 10.61, 9.94], [4.48, 0.21, 1.22], [1.46, 9.99, 1.99], [6.6, 3.09, 9.32], [0.11, 10.82, 10.11], [8.84, 1.34, 4.71], [1.31, 4.82, 4.18], [4.74, 8.71, 2.92], [6.09, 5.35, 7.58], [1.62, 2.51, 8.99], [3.15, 2.13, 3.18], [0.26, 1.53, 2.0]], "In": [[1.08, 0.63, 4.83], [10.4, 7.13, 2.1], [1.68, 8.14, 4.71], [9.09, 0.28, 7.7], [3.56, 0.26, 8.93], [0.92, 5.55, 7.61], [0.83, 4.68, 0.57], [9.31, 9.1, 4.58], [2.75, 7.89, 0.12], [8.5, 8.05, 7.88], [3.67, 5.68, 2.59], [8.22, 5.68, 10.3], [9.31, 3.83, 3.06], [8.82, 2.25, 0.11], [3.49, 3.27, 6.31], [3.95, 10.18, 5.7], [9.21, 6.1, 5.44], [7.63, 9.96, 1.9], [6.49, 4.19, 4.48], [0.96, 9.01, 7.76], [3.68, 4.92, 9.9], [6.26, 1.68, 6.85], [3.63, 7.34, 7.9]], "O": [[7.71, 0.59, 0.47], [5.54, 10.16, 2.35], [2.81, 9.08, 8.92], [2.3, 6.31, 4.0], [6.93, 9.07, 0.1], [9.93, 9.38, 6.67], [8.18, 3.74, 9.71], [8.67, 8.22, 2.57], [0.64, 9.77, 3.66], [2.14, 3.5, 10.32], [3.01, 10.04, 1.11], [10.52, 7.37, 4.37], [8.1, 2.92, 4.63], [5.35, 4.59, 2.84], [5.95, 7.77, 3.79], [5.24, 2.81, 5.39], [1.91, 10.03, 6.18], [4.41, 1.83, 1.99], [4.41, 7.02, 9.86], [7.86, 0.71, 6.11], [0.11, 0.03, 1.05], [8.11, 5.51, 3.78], [7.66, 9.8, 8.53], [1.57, 0.79, 9.48], [2.63, 5.73, 0.83], [10.47, 4.45, 4.98], [4.31, 5.26, 7.78], [2.47, 3.74, 3.3], [1.82, 1.05, 2.61], [4.85, 8.24, 6.4], [10.09, 6.06, 0.24], [4.82, 0.24, 7.24], [6.26, 5.78, 5.88], [7.83, 3.26, 1.69], [4.3, 7.56, 1.7], [5.04, 0.14, 10.38], [9.83, 1.15, 9.42], [7.88, 7.89, 5.79], [10.63, 2.86, 1.0], [10.24, 1.84, 3.49], [3.11, 2.28, 8.06], [2.01, 6.26, 9.17], [6.46, 3.66, 7.68], [3.43, 9.2, 3.98], [5.37, 3.71, 10.41], [0.2, 5.12, 2.62], [7.17, 6.42, 8.55], [1.86, 4.4, 5.95], [1.78, 7.36, 6.7], [0.43, 3.52, 8.15], [9.82, 6.38, 7.42], [6.85, 1.4, 8.94], [10.6, 9.3, 9.36], [1.17, 8.28, 1.48], [8.45, 10.74, 3.71], [10.32, 1.32, 6.0], [3.02, 1.47, 4.89], [6.88, 6.17, 0.88]], "Zn": [[5.87, 3.32, 1.45], [10.78, 3.15, 6.35], [7.22, 6.78, 2.61], [5.82, 7.59, 0.13]]}}, "density": {"method": "The volume that VASP's r²SCAN+rVV10 gave after the learned potential's quench.", "known_error": "It was 4% from the measured density (root mean square) in 45 oxide glasses and dense films.", "g_per_cm3": 5.45}, "thermal_conductivity": {"method": "Calculated by the harmonic theory of Allen and Feldman, in r²SCAN+rVV10 without spin, by our plane-wave PAW DFT code. That relaxed the cell's atoms again at its volume, to 0.003 eV/Å, and found its force constants by perturbation theory, at 500 eV and Γ. They were interpolated to 4×4×4 wavevectors, with the long-ranged forces of the Born charges. A mode's diffusivity sums its couplings to the others by the heat flux, and we gave that sum's delta function a Gaussian's standard deviation of 1.2 meV, which is four spacings of the lower half of the modes. The modes have Bose–Einstein statistics, and the structure is frozen at every temperature. Anharmonicity, the long free paths of sound waves, any electrons' heat and a film's interfaces are left out.", "known_error": "It usually reads low, and it failed its check on films. For about 55 bulk oxide glasses at room temperature, it gave a median 0.8 of the measured value, and 0.65 to 1.1 for eight in ten. About a quarter of those were measured as diffusivities, which we multiplied by our own heat capacities. For 19 oxide and nitride films the median was 0.8 too, but that range was 0.5 to 1.6, and it predicted the changes between one laboratory's films no better than assuming none. In–Zn and In–Ga–Zn oxides read 0.45 to 0.75, and no oxide of Hf or Zr could be checked. Other temperatures are nearly unchecked, and the cold values can be much lower still, as Si₃N₄'s was at 100 K.", "at_300_k_w_per_m_k": 0.698, "along_x_y_and_z_at_300_k_w_per_m_k": [0.666, 0.744, 0.685], "by_temperature_w_per_m_k": {"100 K": 0.385, "150 K": 0.507, "200 K": 0.593, "250 K": 0.655, "300 K": 0.698, "400 K": 0.753, "500 K": 0.783, "600 K": 0.802}}, "dielectric_response": {"method": "Perturbation theory in r²SCAN+rVV10 by our DFT code, on a shifted 2×2×2 mesh, with the ions' part from the harmonic modes at Γ. One soft mode can dominate that part in a cell.", "known_error": "These weren't themselves checked against measurements. In 356 oxide cells both constants were a median 2% above those of a method in VASP, whose static constant erred by about 25% against measured oxides. That one was 1.6 to 1.8 times too high for five of nine films with much La or Zr, and only 0.4 to 0.6 of the four highest measured constants, those of Nb₂O₅, SrTa₂O₆, LaLuO₃ and a bismuth borate.", "electronic_dielectric_constant": 3.76, "static_dielectric_constant": 13.1, "mean_born_charges_e": {"Al": 2.75, "In": 3.14, "O": -2.0, "Zn": 2.06}}, "run_times": ["r²SCAN+rVV10 relaxation, perturbation theory with a field and Allen–Feldman sums in our DFT code (98 atoms): 495 s on 16 vCPUs (AMD EPYC)."]}